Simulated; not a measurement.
{"material": "amorphous SiO₂/largely crystalline HfO₂ with an oxide layer of 75% Sc and 25% Sm", "family": "dipole layers between amorphous silica and largely crystalline hafnia", "design": {"dopant": "Sm", "codopant": "Sc", "share": 75}, "added_cations_1e14_per_cm2": {"Sc": 5.44, "Sm": 1.81}, "method": "Learned potentials made this structure. NEP89 quenched the two films, and PET-MAD relaxed them, and then, with every mass set to 25 u, melted the middle of the stack at 5000 K, held it at 3200 K for 4.5 ps, cooled it to 1400 K in 9 ps and then to 100 K, and relaxed it. r²SCAN in our DFT code at 500 eV (PAW, Γ point, dipole correction) then relaxed it for up to 12 steps, towards 0.12 eV/Å. Atoms tagged 0 stayed where the potentials put them, and those tagged 2 moved as one body. The undoped stacks' and crystalline oxides' values were calculated beforehand in our DFT code, with the same PAW files. A threshold shift is the vacuum step of a blank, which is the same stack with a layer of HfO₂, less this stack's. The learned potential is poor for open 4f shells, so it melted Y in place of Sm, and only the DFT relaxation tells the two apart. There Sm is trivalent, with its 4f electrons held in the core, so their levels are left out of the gap.", "check_against_measurements": "This method missed its check: for six elements, differences between mean shifts were 0.32 V off, where 0.25 was allowed and predicting no change gives 0.44. That supports a large change's direction, and not its size. The other quantities are unchecked. Measured with Sc alone, in other stacks: −0.05 V for a whole film of its oxide, with fixed charge taken out (Adachi et al., ECS Transactions 11(4), 157, 2007). No measured shift was compared for Sm.", "limits": "There is no silicon channel, gate metal or fixed charge, and the layer was put at the interface by hand. The potentials have no explicit long-range electrostatics. PET-MAD's energies favour large dipoles more than r²SCAN's do, so it probably exaggerates differences between layers. The slab's free faces can set its gap. The melt's height is fixed by an assumed volume for each oxide, which the added thickness mostly repeats.", "note": "This is one small glass. Its step scatters from glass to glass by 0.6 to 1.2 V, depending on the layer, so only the mean of many is a prediction. A state's shares are as our DFT code divides it among the atoms, and another division would give other shares.", "caution": "Some of these results are doubtful; see the notes after them.", "zero_of_the_shifts": "The blank only adds HfO₂ to HfO₂, which should shift nothing, yet its vacuum step lies 0.26 ± 0.05 V from that of the stack with no layer, for an unknown cause. So the zero of these shifts is unsure by about that much, and those from the blank were mostly more negative than the measured ones. This layer's mean shift is negative from the blank and positive from the stack with no layer, so the calculation doesn't show which way it moves a threshold.", "threshold_shift_of_all_cells_V": {"mean": -0.193, "standard_error": 0.064, "cells": 128, "mean_from_the_stack_with_no_layer": 0.072}, "r2SCAN": {"vacuum_step_hafnia_less_silica_eV": -1.763, "slab_gap_eV": 4.287, "highest_filled_state_shares": {"Si": 0.0, "O": 0.93, "Hf": 0.04, "Sc": 0.01, "Sm": 0.01}, "lowest_empty_state_shares": {"Si": 0.0, "O": 0.4, "Hf": 0.57, "Sc": 0.03, "Sm": 0.0}, "threshold_shift_V": -0.021, "largest_force_left_eV_per_angstrom": 0.111, "dopants": {"Sc": {"effective_coordination_number": 5.01, "oxygen_bond_angstrom": 2.089, "share_of_its_oxygens_on_Si": 0.35, "share_of_its_oxygens_on_Hf": 0.65}, "Sm": {"effective_coordination_number": 6.11, "oxygen_bond_angstrom": 2.349, "share_of_its_oxygens_on_Si": 0.42, "share_of_its_oxygens_on_Hf": 0.58}}, "Si_O_Si_bridges": 41, "oxygens_on_one_Si": 14, "O_O_bonds": 0}, "structure_from_the_learned_potentials": {"cell_angstrom": [10.5, 10.5, 29.0], "elements": "Si Si Si O O Si O Si O O O O O Si O Si O Si O O O Si O O Si O O O O O Si Si Si O Si Si O Si O O O O Si O Si O O O O O Si Si O O O Si Si O O O Si O O Si O O O O O O O O O O Hf O Hf Hf Hf O O Hf O O O O O O Hf Hf O Hf Hf O O Hf Hf O O Hf Hf Hf O O O Hf O Hf O Hf Hf O O O O O Hf O O Hf O O O O O O O O O O Hf O O O O O Hf O O Hf O O O Hf O Sc O O O O O Sc O O Sm O Sc Sc O Sm O Sc Sc O", "tags": "01111111100001010101110111110010001100111110011111000000000100001001011121112222112112211221212212122121211122121112112211112121121122212122222111111111111111111111", "positions_angstrom": [[6.223, 4.49, 6.647], [6.416, 4.197, 9.789], [8.457, 2.647, 11.027], [4.208, 4.558, 13.277], [8.736, 9.898, 13.453], [1.156, 5.805, 10.8], [0.988, 4.986, 9.407], [8.549, 5.41, 11.533], [2.166, 10.376, 14.165], [4.187, 0.811, 5.997], [7.568, 8.087, 6.098], [6.368, 3.982, 8.175], [7.666, 4.291, 5.899], [5.062, 9.898, 14.47], [9.73, 7.758, 7.58], [5.069, 4.643, 14.68], [4.166, 2.169, 8.191], [8.929, 9.426, 15.012], [9.373, 4.705, 7.834], [10.458, 8.864, 15.13], [2.768, 1.546, 12.359], [3.581, 0.27, 11.769], [4.89, 8.663, 6.452], [8.632, 2.683, 15.435], [9.666, 0.144, 12.338], [5.02, 4.529, 10.591], [7.864, 6.395, 12.592], [6.62, 9.114, 10.782], [3.679, 10.112, 8.29], [10.27, 10.38, 7.307], [6.916, 9.385, 9.216], [9.988, 9.17, 8.321], [6.169, 7.696, 6.907], [6.127, 0.39, 8.472], [4.142, 5.294, 11.78], [1.733, 1.333, 13.6], [9.416, 6.224, 5.55], [9.2, 7.764, 6.045], [9.636, 3.143, 10.038], [0.189, 1.141, 13.079], [4.11, 9.535, 15.808], [10.445, 9.592, 11.367], [1.242, 8.967, 10.563], [8.571, 9.499, 8.998], [10.389, 3.931, 8.846], [2.504, 5.209, 11.516], [8.679, 1.144, 11.516], [6.996, 2.775, 10.358], [1.403, 7.387, 10.804], [8.278, 0.004, 16.072], [9.216, 4.729, 6.204], [3.746, 9.859, 6.67], [6.428, 7.874, 8.531], [5.076, 3.48, 6.042], [2.205, 9.547, 6.13], [0.645, 10.102, 5.974], [0.906, 2.618, 6.305], [0.977, 9.071, 8.941], [0.717, 1.18, 5.502], [1.625, 2.626, 14.561], [3.995, 2.358, 6.571], [5.842, 6.102, 6.609], [2.51, 2.918, 6.179], [4.596, 0.791, 8.953], [4.46, 0.862, 10.549], [0.59, 2.769, 7.924], [10.373, 3.712, 5.628], [2.563, 9.695, 11.101], [10.183, 8.895, 5.279], [6.003, 8.584, 14.299], [6.15, 3.426, 14.824], [4.751, 6.771, 11.907], [9.77, 4.707, 21.899], [6.063, 5.921, 14.641], [7.978, 4.845, 18.22], [2.723, 5.932, 18.206], [1.021, 0.572, 22.192], [6.27, 8.48, 23.289], [2.766, 3.234, 23.291], [6.27, 9.954, 21.9], [2.626, 8.811, 17.792], [9.7, 2.314, 19.647], [6.269, 1.982, 21.706], [1.02, 0.872, 20.08], [6.357, 8.75, 17.706], [4.518, 1.937, 23.664], [1.02, 1.942, 23.664], [4.63, 0.836, 20.041], [6.243, 2.193, 19.488], [9.769, 3.236, 23.291], [2.771, 9.957, 21.906], [9.788, 7.578, 19.601], [6.266, 3.232, 23.291], [7.911, 3.37, 19.822], [1.02, 7.19, 23.665], [9.773, 8.485, 23.293], [4.426, 9.966, 17.996], [2.77, 1.984, 21.706], [4.506, 10.046, 12.911], [4.519, 0.57, 22.191], [4.517, 5.818, 22.184], [8.063, 10.05, 18.274], [6.273, 7.23, 21.702], [4.562, 6.13, 20.028], [8.015, 1.937, 23.662], [1.952, 9.123, 15.701], [8.007, 6.091, 19.887], [2.845, 2.052, 19.654], [8.02, 7.187, 23.658], [1.019, 5.823, 22.188], [6.217, 7.455, 19.536], [1.016, 4.384, 23.718], [4.405, 3.322, 19.24], [6.588, 3.385, 17.636], [1.173, 3.312, 19.625], [4.518, 4.378, 23.712], [0.942, 4.903, 18.432], [1.51, 3.93, 16.786], [9.776, 1.986, 21.708], [2.77, 8.482, 23.291], [7.944, 8.624, 19.768], [10.005, 6.306, 17.983], [9.75, 8.945, 18.036], [7.935, 0.823, 19.969], [8.018, 4.38, 23.714], [0.978, 6.104, 20.114], [9.772, 9.957, 21.904], [8.11, 5.691, 16.361], [1.653, 6.991, 15.632], [6.269, 4.704, 21.899], [2.745, 7.453, 19.563], [9.67, 1.062, 18.122], [4.521, 7.185, 23.658], [2.768, 7.234, 21.704], [9.78, 7.236, 21.705], [4.49, 8.646, 19.535], [8.018, 5.819, 22.187], [1.051, 8.584, 19.845], [2.766, 4.706, 21.903], [8.019, 0.568, 22.191], [4.522, 9.627, 23.716], [8.018, 9.629, 23.717], [1.022, 9.632, 23.721], [6.898, 1.921, 16.03], [5.795, 0.757, 14.895], [6.61, 7.253, 16.042], [8.301, 7.963, 15.355], [8.47, 3.844, 12.212], [6.255, 0.856, 17.84], [4.021, 4.747, 15.916], [6.127, 6.137, 17.928], [10.069, 6.874, 15.897], [2.984, 0.884, 18.093], [9.692, 3.708, 18.049], [0.125, 2.207, 16.263], [7.602, 5.297, 10.203], [1.87, 4.879, 15.129], [6.302, 7.865, 12.334], [10.341, 5.212, 14.807], [8.171, 4.644, 14.451], [10.151, 5.659, 11.445], [4.474, 4.954, 18.062], [0.952, 10.14, 18.456], [1.057, 0.2, 16.533]]}, "structure_after_r2SCAN": {"cell_angstrom": [10.5, 10.5, 29.0], "elements": "Si Si Si O O Si O Si O O O O O Si O Si O Si O O O Si O O Si O O O O O Si Si Si O Si Si O Si O O O O Si O Si O O O O O Si Si O O O Si Si O O O Si O O Si O O O O O O O O O O Hf O Hf Hf Hf O O Hf O O O O O O Hf Hf O Hf Hf O O Hf Hf O O Hf Hf Hf O O O Hf O Hf O Hf Hf O O O O O Hf O O Hf O O O O O O O O O O Hf O O O O O Hf O O Hf O O O Hf O Sc O O O O O Sc O O Sm O Sc Sc O Sm O Sc Sc O", "tags": "01111111100001010101110111110010001100111110011111000000000100001001011121112222112112211221212212122121211122121112112211112121121122212122222111111111111111111111", "positions_angstrom": [[6.223, 4.49, 6.647], [6.377, 4.203, 9.769], [8.432, 2.668, 10.977], [4.141, 4.626, 13.233], [8.72, 9.912, 13.352], [1.134, 5.831, 10.756], [0.993, 4.995, 9.376], [8.513, 5.457, 11.423], [2.197, 10.428, 14.034], [4.187, 0.811, 5.997], [7.568, 8.087, 6.098], [6.368, 3.982, 8.175], [7.666, 4.291, 5.899], [5.08, 9.925, 14.374], [9.73, 7.758, 7.58], [5.039, 4.708, 14.603], [4.166, 2.169, 8.191], [8.94, 9.442, 14.899], [9.373, 4.705, 7.834], [10.48, 8.904, 15.004], [2.72, 1.557, 12.193], [3.583, 0.27, 11.704], [4.89, 8.663, 6.452], [8.566, 2.69, 15.291], [9.677, 0.197, 12.299], [4.987, 4.537, 10.57], [7.835, 6.455, 12.47], [6.609, 9.147, 10.753], [3.679, 10.112, 8.29], [10.27, 10.38, 7.307], [6.91, 9.403, 9.19], [9.988, 9.17, 8.321], [6.169, 7.696, 6.907], [6.127, 0.39, 8.472], [4.1, 5.334, 11.725], [1.756, 1.387, 13.486], [9.416, 6.224, 5.55], [9.2, 7.764, 6.045], [9.631, 3.142, 10.015], [0.153, 1.202, 13.118], [4.122, 9.59, 15.697], [10.505, 9.668, 11.356], [1.258, 8.982, 10.545], [8.571, 9.499, 8.998], [10.389, 3.931, 8.846], [2.467, 5.232, 11.482], [8.688, 1.177, 11.469], [6.961, 2.787, 10.34], [1.388, 7.407, 10.81], [8.296, 0.013, 15.958], [9.216, 4.729, 6.204], [3.746, 9.859, 6.67], [6.428, 7.874, 8.531], [5.076, 3.48, 6.042], [2.205, 9.547, 6.13], [0.645, 10.102, 5.974], [0.906, 2.618, 6.305], [0.977, 9.071, 8.941], [0.717, 1.18, 5.502], [1.748, 2.706, 14.408], [3.995, 2.358, 6.571], [5.842, 6.102, 6.609], [2.51, 2.918, 6.179], [4.596, 0.791, 8.953], [4.504, 0.879, 10.537], [0.59, 2.769, 7.924], [10.373, 3.712, 5.628], [2.611, 9.67, 11.033], [10.183, 8.895, 5.279], [6.016, 8.61, 14.226], [6.071, 3.458, 14.731], [4.71, 6.806, 11.841], [9.78, 4.798, 21.734], [6.048, 5.969, 14.542], [7.97, 4.906, 18.094], [2.738, 6.025, 18.068], [1.031, 0.663, 22.027], [6.28, 8.572, 23.124], [2.776, 3.325, 23.126], [6.28, 10.045, 21.735], [2.632, 8.878, 17.656], [9.72, 2.396, 19.487], [6.279, 2.073, 21.541], [1.038, 0.955, 19.921], [6.369, 8.809, 17.564], [4.528, 2.028, 23.499], [1.03, 2.033, 23.499], [4.63, 0.911, 19.882], [6.25, 2.263, 19.344], [9.78, 3.327, 23.126], [2.781, 10.048, 21.74], [9.806, 7.645, 19.441], [6.277, 3.324, 23.126], [7.921, 3.443, 19.686], [1.03, 7.281, 23.5], [9.783, 8.576, 23.128], [4.432, 10.047, 17.864], [2.78, 2.076, 21.541], [4.504, 10.046, 12.837], [4.53, 0.661, 22.026], [4.527, 5.91, 22.019], [8.077, 10.113, 18.13], [6.283, 7.322, 21.537], [4.574, 6.214, 19.875], [8.026, 2.029, 23.497], [1.97, 9.163, 15.562], [8.03, 6.169, 19.738], [2.854, 2.136, 19.49], [8.031, 7.278, 23.493], [1.029, 5.915, 22.023], [6.227, 7.54, 19.386], [1.026, 4.475, 23.553], [4.418, 3.398, 19.114], [6.585, 3.452, 17.51], [1.192, 3.389, 19.46], [4.528, 4.47, 23.547], [0.967, 4.981, 18.267], [1.586, 4.0, 16.66], [9.786, 2.078, 21.542], [2.78, 8.574, 23.126], [7.954, 8.698, 19.622], [10.063, 6.397, 17.822], [9.76, 9.014, 17.898], [7.934, 0.9, 19.811], [8.028, 4.471, 23.548], [0.987, 6.178, 19.958], [9.782, 10.048, 21.739], [8.131, 5.784, 16.28], [1.686, 7.024, 15.479], [6.279, 4.795, 21.734], [2.751, 7.542, 19.408], [9.684, 1.121, 17.993], [4.531, 7.276, 23.493], [2.778, 7.325, 21.539], [9.79, 7.327, 21.54], [4.502, 8.726, 19.393], [8.028, 5.91, 22.022], [1.058, 8.666, 19.706], [2.777, 4.798, 21.738], [8.03, 0.66, 22.026], [4.532, 9.718, 23.551], [8.028, 9.72, 23.552], [1.032, 9.724, 23.556], [6.851, 1.978, 15.902], [5.818, 0.783, 14.758], [6.621, 7.318, 15.939], [8.327, 7.971, 15.21], [8.449, 3.896, 12.113], [6.244, 0.916, 17.699], [4.021, 4.841, 15.845], [6.137, 6.203, 17.799], [10.106, 6.911, 15.758], [2.996, 0.969, 17.927], [9.704, 3.799, 17.908], [0.134, 2.281, 16.076], [7.557, 5.318, 10.12], [1.926, 4.936, 14.983], [6.276, 7.894, 12.263], [10.388, 5.199, 14.729], [8.143, 4.708, 14.325], [10.107, 5.703, 11.347], [4.478, 5.036, 17.946], [0.952, 10.204, 18.314], [1.077, 0.224, 16.388]]}, "notes_on_the_results": {"known_limit": "Where our DFT code holds a lanthanide's 4f shell in the core, it uses pslibrary's PAW files with an added f projector. That projector was set by agreement with VASP, so a repeat in VASP isn't wholly independent. "}, "run_times": ["melt and quench of 2 cells with the learned potential PET-MAD, 64 runs (164 atoms): 2,531 to 5,647 s each on 4 vCPUs (AMD EPYC, Intel Xeon).", "r²SCAN relaxation in our DFT code, 128 runs (164 atoms): 131 to 772 s each on 16 vCPUs (AMD EPYC, Intel Xeon).", "HSE06 single point in our DFT code, 4 runs (164 atoms): 539 to 1,003 s each on 16 vCPUs (AMD EPYC, Intel Xeon)."]}